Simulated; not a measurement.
{"formula": "NaTlSr2Br6", "space_group": "R3", "property": "band gap", "method": {"name": "HSE06, without phonons or spin–orbit coupling, but for the values that name the coupling", "program": "dft", "known_error": "In our tests on ten halides of Tl or Pb, HSE06 without spin–orbit coupling missed the measured gap by 0.3 eV on average, either way."}, "notes": ["The change that spin–orbit coupling makes to the gap is from HSE06 made self-consistent with it.", "In our tests on five halides of Tl or Pb, HSE06's gap with the coupling was 0.4 to 1.0 eV narrower than the measured one.", "Coordinates of k are in the reciprocal axes of the conventional cell."], "values": {"band_gap_eV": 4.88, "gap_type": "direct", "valence_top_at": "zone-boundary point k = (0, 0, 1.5)", "conduction_bottom_at": "zone-boundary point k = (0, 0, 1.5)", "least_direct_gap_eV": 4.88, "band_gap_with_spin_orbit_eV": 4.63, "least_direct_gap_with_spin_orbit_eV": 4.63}, "structure": {"cell": {"a": 7.783, "c": 20.471}, "sites": [["Na", "3a", 0, 0, 0], ["Tl", "3a", 0, 0, 0.4863], ["Sr", "3a", 0, 0, 0.2001], ["Sr", "3a", 0, 0, 0.691], ["Br", "9b", 0.0164, 0.3529, 0.2681], ["Br", "9b", 0.0657, 0.7061, 0.7657]], "relaxed_in": "r²SCAN+rVV10", "starting_structure": "a calculated one from the Alexandria database"}, "ground_state": {"method": "r²SCAN+rVV10", "program": "dft", "energy_above_hull_meV_per_atom": 68, "band_gap_eV": 4.34, "band_gap_with_spin_orbit_eV": 4.08, "magnetic_order": "none"}, "run_times": {"this_property": ["HSE06 single point with band energies, 2 runs (10 atoms, 16 k-points): 23 s (bands at 2 k-points) and 36 s (bands at 3 k-points) on 16 vCPUs (Intel Xeon).", "HSE06+SOC single point with band energies (10 atoms, 16 k-points, bands at 3 k-points): 4.8 min on 16 vCPUs (Intel Xeon).", "Together these used 92 vCPU-minutes."]}}